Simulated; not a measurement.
{"formula": "AuIrSe2", "space_group": "R-3m", "property": "Mössbauer parameters", "of": {"nucleus": "193Ir"}, "method": {"name": "r²SCAN", "program": "dft", "known_error": "These runs use's own PAW data, which differ from the ground state's."}, "notes": ["Spin–orbit coupling is left out, which can move the gradients at and beside Au and Ir. In our tests it moved some heavy elements' by next to nothing, and Bi's in Bi₂Se₃ by over half."], "values": {"sites": {"Ir": {"isomer_shift_mm_per_s": -0.58, "quadrupole_splitting_mm_per_s": 2.16, "Vzz_1e21_V_per_m2": 14.0, "asymmetry": 0, "Vzz_axis": "along c"}}}, "structure": {"cell": {"a": 3.751, "c": 21.899}, "sites": [["Au", "3a", 0, 0, 0], ["Ir", "3b", 0, 0, 0.5], ["Se", "6c", 0, 0, 0.1107]], "relaxed_in": "r²SCAN", "starting_structure": "a calculated one from the Alexandria database"}, "ground_state": {"method": "r²SCAN", "program": "dft", "energy_above_hull_meV_per_atom": 36, "magnetic_order": "none"}, "notes_on_the_results": {"notes": ["The parameters are for atoms at rest. Velocities are for the γ ray of 73 keV. The splitting has the sign of eQVzz, for the ground level's tabulated quadrupole moment Q of +751 mb (Stone, IAEA, INDC(NDS)-0833, 2021).", "By Löwdin's projections in the DFT code, Ir's d orbitals hold 7.94 electrons, and dxy + dx²−y² − (dxz + dyz)/2 − dz² is 0.00, with z along the axis of Vzz. These counts move charge from anions to cations, so they compare only between sites with like neighbours, and to about 0.03 electron. A positive imbalance makes Vzz more positive, but uneven p orbitals, which aren't counted, often outweigh it.", "The isomer shift is against Ir metal, from the density at the nucleus by a straight line that is fitted to the measured shifts of 7 sites. So few sites make the known error itself unsure, and five of them are complex ions, which we calculated in salts of our own choice.", "The remaining notes are on the crystal's structure and ground state.", "At its size, the gap in r²SCAN is typically 20 to 40% too narrow, by our tests, and can be under half the real one."]}, "run_times": {"this_property": ["r²SCAN single point with electric field gradients (4 atoms, 400 k-points): 8 s on 4 vCPUs (Intel Xeon).", "r²SCAN single point (4 atoms, 400 k-points): 6 s on 4 vCPUs (AMD EPYC).", "Together these used 56 vCPU-seconds."]}}